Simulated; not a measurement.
{"formula": "LaTi4(PO4)6", "space_group": "P1", "property": "effective masses", "method": {"name": "r²SCAN+U without spin–orbit coupling or phonons, as the bare bands' conductivity masses, averaged over each edge's carriers at 300 K", "program": "The DFT code and BoltzTraP2 26.3.1"}, "notes": ["A carrier's mass is the harmonic mean over directions.", "The distance to the next band is the least at one k-point, among the states within 0.1 eV of the edge.", "A density-of-states mass is that of one band with both spins which would hold as many carriers.", "The moments are held in their order, which a real crystal may have lost at 300 K. Another order, even of nearly the same energy, can halve or double a heavy mass.", "Values are capped at 50 mₑ. A heavier mass is only rough, and the interpolation's noise can make it far too light.", "These masses can depend strongly on the U, and with the same U two codes differed by a quarter in one of our tests. Real carriers in such a crystal may hop as small polarons, which are left out.", "Coordinates of k are in the reciprocal axes of the conventional cell.", "The remaining notes are on the crystal's structure and ground state.", "r²SCAN+U can choose the wrong magnetic order, or give one to a crystal that really has none.", "A U can give moments to a compound with one d electron that really has none, as it does the metal SrVO₃, and VO₂, whose ions really pair."], "caution": "Some of these results are doubtful; see the notes after them.", "structure": {"cell": {"a": 8.301, "b": 8.319, "c": 8.945, "alpha": 90.08, "beta": 117.55, "gamma": 119.94}, "sites": [["La", "1a", -0.0159, -0.0091, -0.0067], ["Ti", "1a", 0.2605, 0.644, 0.9396], ["Ti", "1a", 0.2663, 0.144, 0.45], ["Ti", "1a", 0.6655, 0.841, 0.5528], ["Ti", "1a", 0.676, 0.352, 0.0649], ["P", "1a", 0.179, 0.4551, 0.2472], ["P", "1a", 0.1866, 0.2508, 0.7589], ["P", "1a", 0.459, 0.0287, 0.2426], ["P", "1a", 0.47, 0.9631, 0.756], ["P", "1a", 0.7516, 0.751, 0.2446], ["P", "1a", 0.7569, 0.5285, 0.7578], ["O", "1a", 0.1183, 0.2479, 0.2584], ["O", "1a", 0.1777, 0.2033, 0.5876], ["O", "1a", 0.2287, 0.4816, 0.0998], ["O", "1a", 0.2498, 0.4591, 0.801], ["O", "1a", 0.2691, 0.8431, 0.0825], ["O", "1a", 0.3047, 0.8154, 0.7982], ["O", "1a", 0.344, 0.2192, 0.9133], ["O", "1a", 0.3401, 0.9871, 0.5766], ["O", "1a", 0.3389, 0.1127, 0.2676], ["O", "1a", 0.3713, 0.6013, 0.4258], ["O", "1a", 0.5519, 0.3706, 0.5835], ["O", "1a", 0.5823, 0.778, 0.0962], ["O", "1a", 0.5805, 0.9952, 0.4104], ["O", "1a", 0.6031, 0.8906, 0.7449], ["O", "1a", 0.6206, 0.1775, 0.1976], ["O", "1a", 0.6375, 0.1599, 0.8998], ["O", "1a", 0.6905, 0.5438, 0.1949], ["O", "1a", 0.7117, 0.5196, 0.9066], ["O", "1a", 0.7801, 0.7968, 0.4215], ["O", "1a", 0.8188, 0.7309, 0.7359], ["O", "1a", 0.9461, 0.5089, 0.8034], ["O", "1a", 0.9612, 0.1075, 0.7337], ["O", "1a", 0.9733, 0.8948, 0.2584], ["O", "1a", 0.9817, 0.4653, 0.1969]], "relaxed_in": "r²SCAN+U (U = 1.4 eV on Ti)", "starting_structure": "a guess, made by putting other elements into another crystal's structure, and relaxing or resizing it with learned potentials"}, "values": {"electron_mass_mₑ": "over 50", "electron_masses_by_direction_mₑ": {"at 10° from the normal to the ab plane": 45, "at 10° from [1−10]": "over 50", "at 12° from [110]": "over 50"}, "electron_density_of_states_mass_mₑ": 17, "effective_density_of_conduction_states_at_300_K_per_cm3": 1.7e+21, "conduction_bottom_at": "zone-boundary point k = (0.5, 0, 0)", "distance_to_the_next_conduction_band_of_its_spin_eV": 0.02, "distance_to_the_conduction_bottom_of_the_other_spin_eV": 0.01, "hole_mass_mₑ": "over 50", "hole_masses_by_direction_mₑ": {"at 6° from [111]": "over 50", "at 12° from [11−1]": "over 50", "at 16° from [1−11]": "over 50"}, "hole_density_of_states_mass_mₑ": 13, "effective_density_of_valence_states_at_300_K_per_cm3": 1.2e+21, "valence_top_at": "zone-boundary point k = (0.5, −0.5, 0)", "distance_to_the_next_valence_band_of_its_spin_eV": 2.83, "distance_to_the_valence_top_of_the_other_spin_eV": 2.86}, "ground_state": {"method": "r²SCAN+U", "program": "dft", "energy_above_hull_meV_per_atom": 7, "magnetic_order": "ferromagnetic", "kind_of_order_is_decided_in_this_method": false}, "notes_on_the_results": {"notes": ["Electrons, whose edge lies at the zone-boundary point k = (0.5, 0, 0): 44.6 mₑ at 10° from the normal to the ab plane, 81 at 10° from [1−10] and 130 at 12° from [110], with a harmonic mean of 70. Their density-of-states mass, that of one band with both spins which would hold as many carriers as all their valleys do, is 16.6 mₑ. At the edge's own wavevector, the next band of its spin lies 0.10 eV higher. Among the states within 0.1 eV of the edge, that vertical distance falls to about 0.02 eV. The other spin's edge lies about 0.01 eV higher.", "Holes, whose edge lies at the zone-boundary point k = (0.5, −0.5, 0): 51 mₑ at 6° from [111], 190 at 12° from [11−1] and 420 at 16° from [1−11], with a harmonic mean of 110. Their density-of-states mass, that of one band with both spins which would hold as many carriers as all their valleys do, is 13.3 mₑ. At the edge's own wavevector, the next band of its spin lies 2.87 eV lower. Among the states within 0.1 eV of the edge, that vertical distance falls to about 2.83 eV. The other spin's edge lies about 2.86 eV lower.", "The gap of these bands, 0.51 eV, is well under HSE06's, 1.39, but HSE06 can overstate the gaps of such compounds, so either may be the nearer.", "The real crystal may be a metal, without these band edges.", "The remaining notes are on the crystal's structure and ground state.", "The magnetic order is undecided, since the lowest states are too close to rank with confidence. The spins lie 8.3 Å or more apart and hardly couple, so they would be paramagnetic at all but the lowest temperatures."], "on_the_method": {"known_error": "We have no test on magnets or on bands as narrow as its electrons' and holes', whose masses depend strongly on the functional and the U, and whose real carriers often hop as small polarons."}}, "run_times": {"this_property": ["r²SCAN+U single point with band energies, 5 runs (35 atoms, 108 k-points, spin-polarised): from 2.0 min (bands at 1 k-point) to 5.1 min (bands at 320 k-points) on 16 vCPUs (AMD EPYC), summing to 18 min.", "BoltzTraP2, band interpolation and Boltzmann transport (35 atoms, 13 bands, 77 irreducible k-points): 6 s on 4 vCPUs (AMD EPYC).", "Together these used 4.8 vCPU-hours."]}}